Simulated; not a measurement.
{"formula": "Cs2TeBr6", "space_group": "Fm-3m", "property": "relaxed structure and ground state", "method": {"name": "r²SCAN", "program": "ABINIT 10.8.3", "in_general": "The crystal is relaxed with density functional theory in ABINIT, a plane-wave PAW code, using r²SCAN, a meta-GGA functional, with spin. DFT starts from a learned potential's guess (PET-MAD or PET-OMat) where that lies near the starting structure, and from the starting structure too where the guess goes far. A few collinear magnetic orders are tried wherever a moment survives, and the relaxation keeps the starting symmetry unless such an order lowers it. All this is at 0 K, for perfectly ordered crystals, without zero-point energy, spin–orbit coupling, a Hubbard U or long-range dispersion forces. ABINIT's PAW files are the JTH set, which was made with PBE."}, "values": {"volume_Å3_per_atom": 37.76, "density_g_per_cm3": 4.26, "formation_energy_eV_per_atom": -1.24, "band_gap_eV": 2.23, "least_direct_gap_eV": 2.46, "magnetic_order": "none"}, "structure": {"cell": {"a": 11.078}, "sites": [["Cs", "8c", 0.25, 0.25, 0.25], ["Te", "4a", 0, 0, 0], ["Br", "24e", 0.2461, 0, 0]], "relaxed_in": "r²SCAN", "starting_structure": "a measured one from the Crystallography Open Database", "before_relaxation": {"space_group": "Fm-3m", "cell": {"a": 10.873}, "sites": [["Cs", "8c", 0.25, 0.25, 0.25], ["Te", "4a", 0, 0, 0], ["Br", "24e", 0.2486, 0, 0]]}}, "measured": ["Measured at an unlisted temperature: a = 10.873 Å (Zeitschrift für Naturforschung B 42, 1273, 1987; COD 7222860). The relaxed volume is 5.8% larger. In the measured cell, the relaxed fractional coordinates put every atom within 0.03 Å of its measured place."], "notes_on_the_results": {"notes": ["Relaxed Cs₂TeBr₆: space group Fm-3m, 9 atoms in the primitive cell, 37.76 Å³ per atom, 4.26 g/cm³", "Neighbours: Cs has 12 Br at 3.92 Å [CsBr₁₂ cuboctahedron]. Te has 6 Br at 2.73 Å [TeBr₆ octahedron]. Br has 1 Te at 2.73 Å and 4 Cs at 3.92 Å.", "Formation energy: −1.240 eV per atom, from bcc Cs (space group Im-3m), trigonal Te (space group P3_121) and solid Br₂ (space group Cmce).", "Magnetism: no moments survive from a start with parallel spins.", "Band gap (r²SCAN): 2.23 eV, indirect, from W to L. The least direct gap is 2.46 eV, at L."]}, "run_times": {"this_calculation": ["ABINIT, r²SCAN single point (9 atoms, 16 k-points, spin-polarised, light settings): 99 s on 16 vCPUs (AMD EPYC).", "The learned potential PET-OMat, finite-difference Hessian to precondition DFT's relaxation, 2 runs (9 atoms): 9 to 12 s each on 4 vCPUs (AMD EPYC).", "ABINIT, r²SCAN relaxation, 2 runs (9 atoms, 3 steps): 5.0 min (16 k-points) and 6.7 min (4×4×4 k-mesh) on 16 vCPUs (AMD EPYC).", "ABINIT, r²SCAN single point with band energies (9 atoms, 3×3×3 k-mesh, bands at 33 k-points): 3.0 min on 16 vCPUs (AMD EPYC).", "Together these used 4.4 vCPU-hours."]}}